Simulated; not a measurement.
{"formula": "LiLa2AsO6", "space_group": "C2/m", "property": "orbital make-up of the electronic states", "method": {"name": "r²SCAN, with Löwdin's projections of the states", "program": "our DFT code", "known_error": "In our tests on 61 crystals, our DFT code and VASP agreed within 0.05 eV on a centre and 1 point on a share nine times in ten, but another choice of orbitals often changes a share by 10 to 60% of itself, and typically moves a centre by 0.1 eV, or by 0.3 for an early metal's d and 0.7 for a metal's p."}, "notes": ["Our DFT code projects the states on free atoms' orbitals, made orthogonal by Löwdin's method, and our own script averages over energy, so counts and shares are approximate.", "A shell's centre is the mean energy of the middle 80% of its filled states, over all its element's atoms, and its marks are the means around their 10% and 90% points. Its count includes its share of the bonds, so a formally empty shell has one too.", "What a shell has below the lowest energy that is counted, as in the 2s bands of N, O and F, is left out, so its count can be short.", "Energies are from the valence-band top, and states are counted down to −12 eV, or −17 for As 4s. A shell may have gaps between its marks, so its centre is a mean and needn't be a level. Weight in a distant band can pull a mark far out, and the centre too.", "The shares of the highest filled and the lowest empty state are means over any states that are degenerate with them. Those within 0.3 eV can differ, since a flatter band nearby can outweigh that state.", "The rest of the states lies in shells that aren't named, such as most elements' outer s, or in no orbital, as between the atoms. Most metals' empty p shells aren't projected on, so their neighbours' counts and shares take in part of that weight.", "The d shell of La is wide enough to take in part of the neighbours' states, so its weight in the filled states can be too high.", "The f shell of La is empty in the free atom, so its count is mixed in from other states, and its weight in the filled states depends much on the projection.", "r²SCAN puts the empty f levels of La too low, so their share of the lowest empty states can be too high.", "The remaining notes are on the crystal's structure and ground state.", "The gap in r²SCAN is typically 20 to 30% too narrow, by our tests."], "structure": {"cell": {"a": 9.417, "b": 5.419, "c": 5.487, "beta": 125.41}, "sites": [["Li", "2a", 0, 0, 0], ["La", "4i", 0.2501, 0, 0.7477], ["As", "2d", 0, 0.5, 0.5], ["O", "4i", 0.2648, 0, 0.2065], ["O", "8j", 0.0307, 0.2623, 0.2972]], "relaxed_in": "r²SCAN", "starting_structure": "a calculated one from the Alexandria database"}, "values": {"filled_shells": {"La 5d": {"electrons_per_atom": 1.1, "centre_eV": -2.41, "lower_mark_eV": -4.8, "upper_mark_eV": -0.8}, "La 4f": {"electrons_per_atom": 0.2, "centre_eV": -1.53, "lower_mark_eV": -4.1, "upper_mark_eV": -0.5}, "As 4s": {"electrons_per_atom": 0.6, "centre_eV": -8.55, "lower_mark_eV": -10.8, "upper_mark_eV": -8.1}, "As 4p": {"electrons_per_atom": 1.1, "centre_eV": -4.95, "lower_mark_eV": -5.5, "upper_mark_eV": -4.0}, "O 2p": {"electrons_per_atom": 4.9, "centre_eV": -2.02, "lower_mark_eV": -5.0, "upper_mark_eV": -0.5}}, "shares_within_0.3_eV_of_the_valence_band_top_percent": {"O 2p": 94, "La 5d": 3, "La 4f": 1, "the rest": 2}, "shares_within_0.3_eV_of_the_conduction_band_bottom_percent": {"La 5d": 59, "La 4f": 22, "O 2p": 6, "As 4s": 5, "the rest": 7}, "shares_of_the_highest_filled_state_percent": {"O 2p": 95, "La 5d": 2, "the rest": 3}, "shares_of_the_lowest_empty_state_percent": {"La 5d": 70, "La 4f": 11, "O 2p": 6, "As 4s": 5, "the rest": 8}}, "ground_state": {"method": "r²SCAN", "program": "our DFT code", "energy_above_hull_meV_per_atom": 2, "magnetic_order": "none"}, "notes_on_the_results": {"notes": ["The remaining notes are on the crystal's structure and ground state.", "The crystal's relaxation began in space group P2_1/c with 20 atoms in the primitive cell, and ended within 0.03 Å of the higher symmetry of space group C2/m."]}, "run_times": {"this_property": ["Our DFT code, r²SCAN single point with density of states (10 atoms, 6×6×6 k-mesh, 13×13×13 k-mesh for the density of states): 26 s on 16 vCPUs (Intel Xeon)."]}}